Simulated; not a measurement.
{"formula": "Cs3Na3MgI8", "space_group": "R-3m", "property": "electric field gradients and quadrupole couplings", "method": {"name": "r²SCAN+rVV10", "program": "dft", "known_error": "In our tests on 74 crystals, 83 quadrupole couplings of various elements lay typically 10% from the measured ones, and within 25% four times in five, though small ones can be far off."}, "notes": ["The gradients are for atoms at rest. Vzz is the tensor's principal value of largest size. A coupling is the size of eQVzz/h, for the isotope's tabulated quadrupole moment Q (Stone, IAEA, INDC(NDS)-0833, 2021). A site's number counts its element's sites in the structure's order.", "Spin–orbit coupling is left out, which can move the gradients at and beside I. In our tests it moved some heavy elements' by next to nothing, and Bi's in Bi₂Se₃ by over half.", "The remaining notes are on the crystal's structure and ground state.", "The gap of a halide in r²SCAN+rVV10 is typically 25 to 35% too narrow, by our tests.", "With spin–orbit coupling a gap in r²SCAN+rVV10 is usually too narrow, so it needn't be nearer the real one than the gap without."], "structure": {"cell": {"a": 9.284, "c": 26.378}, "sites": [["Cs", "9d", 0.5, 0, 0.5], ["Na", "9e", 0.5, 0, 0], ["Mg", "3a", 0, 0, 0], ["I", "6c", 0, 0, 0.2668], ["I", "18h", 0.1546, 0.8454, 0.0628]], "relaxed_in": "r²SCAN+rVV10", "starting_structure": "a calculated one from the Alexandria database"}, "values": {"sites": {"Cs": {"Vzz_1e21_V_per_m2": -9.23, "asymmetry": 0.16, "isotope": "133Cs", "quadrupole_coupling_size_MHz": 0.765, "highest_NQR_line_MHz": 0.164}, "Na": {"Vzz_1e21_V_per_m2": 0.23, "asymmetry": 0.03, "isotope": "23Na", "quadrupole_coupling_size_MHz": 0.585, "highest_NQR_line_MHz": 0.292}, "Mg": {"Vzz_1e21_V_per_m2": 0.123, "asymmetry": 0.0, "isotope": "25Mg", "quadrupole_coupling_size_MHz": 0.592, "highest_NQR_line_MHz": 0.178}, "I1": {"Vzz_1e21_V_per_m2": 2.88, "asymmetry": 0.0, "Vzz_axis": "along c", "isotope": "127I", "quadrupole_coupling_size_MHz": 47.9, "highest_NQR_line_MHz": 14.4}, "I2": {"Vzz_1e21_V_per_m2": 12.8, "asymmetry": 0.22, "Vzz_axis": "towards a neighbouring Mg", "isotope": "127I", "quadrupole_coupling_size_MHz": 214, "highest_NQR_line_MHz": 63.5}}}, "ground_state": {"method": "r²SCAN+rVV10", "program": "dft", "energy_above_hull_meV_per_atom": 62, "magnetic_order": "none"}, "notes_on_the_results": {"notes": ["By Löwdin's projections, I1's p orbital along the axis of Vzz holds 1.82 electrons, and the two across it 1.86 each on average; I2's p orbital along the axis of Vzz holds 1.85 electrons, and the two across it 1.86 each on average. These counts move charge from anions to cations, so they compare only between sites with like neighbours, and to about 0.03 electron. In our tests an imbalance of under 0.2 electron followed the gradient poorly."]}, "run_times": {"this_property": ["r²SCAN+rVV10 single point with electric field gradients (15 atoms, 4×4×4 k-mesh): 95 s on 4 vCPUs (Intel Xeon).", "r²SCAN+rVV10 single point (15 atoms, 4×4×4 k-mesh): 2.4 min on 4 vCPUs (Intel Xeon).", "Together these used 16 vCPU-minutes."]}}